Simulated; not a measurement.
{"formula": "TaRhZn", "space_group": "P6_3/mmc", "property": "Bader charges", "method": {"name": "r²SCAN, with Bader's analysis of the density", "program": "our DFT code", "known_error": "In our tests on over 100 crystals, our DFT code's and VASP's mean charges of an element differed by 0.01 e in the median, and by about 0.3 e at most, in perchlorates, where our DFT code's match a calculation with all the electrons."}, "notes": ["A Bader charge is not an oxidation state: in a salt it's usually smaller, and in an alloy it also counts how the atoms share the space.", "Our own script averages the atoms' charges, and gives any maximum of the density on a bond between two like atoms of a non-metal or metalloid to those atoms.", "Electrons between the atoms, as in an electride, count as an atom's unless the density has a maximum there.", "The values leave out spin–orbit coupling."], "structure": {"cell": {"a": 4.387, "c": 5.329}, "sites": [["Ta", "2a", 0, 0, 0], ["Rh", "2c", "1/3", "2/3", 0.25], ["Zn", "2d", "1/3", "2/3", 0.75]], "relaxed_in": "r²SCAN", "starting_structure": "a calculated one from the Alexandria database"}, "values": {"mean_charges_e": {"Ta": 1.06, "Rh": -1.05, "Zn": -0.01}, "mean_basin_volumes_Å3": {"Ta": 14.3, "Rh": 18.1, "Zn": 12.1}}, "ground_state": {"method": "r²SCAN", "program": "our DFT code", "energy_above_hull_meV_per_atom": 89, "magnetic_order": "none"}, "run_times": {"this_property": ["Our DFT code, r²SCAN single point with Bader charges (6 atoms, 1,089 k-points): 24 s on 4 vCPUs (AMD EPYC)."]}}